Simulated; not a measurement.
{"formula": "La3Pt2CuIn3", "space_group": "P-62m", "property": "relaxed structure and formation energy", "method": {"name": "r²SCAN", "program": "our DFT code", "known_error": "On alloys and other crystals with few anions or none in our tests, it missed measured formation enthalpies by 0.05 eV per atom and volumes by 1.5% on average. Its competing phases and elements may have used any of our builds. Put on one zero, their energies agreed within 0.13 meV per atom in nine of ten, but about one magnetic run in fifty ended in another state."}, "notes": ["A learned potential took the relaxation's first steps, and DFT finished it. No distortion of lower symmetry was looked for, except any that an order of spins or orbitals brings, so the crystal may be unstable against one.", "The values with spin–orbit coupling rest on a further run, with no atom moved. All the others leave it out. In our tests on six compounds, our DFT code and VASP differed by 0.01 eV per atom on average in the coupling's effect on the formation energy.", "The hull is built from a list of measured and predicted phases of these elements, in the same method. Most of those were relaxed by a learned potential and then loosely by DFT, which in a few left the potential's cell as it was.", "In our tests the cohesive energies of 22 transition metals missed by 0.4 eV per atom on average, and a compound carries its elements' errors in proportion.", "The states at the Fermi level are averaged over about 0.1 eV.", "The formation energy is relative to double hcp La, fcc Pt, fcc Cu and tetragonal In.", "Our list of phases has no other structure of this formula, so none was compared."], "structure": {"cell": {"a": 7.811, "c": 4.057}, "sites": [["La", "3f", 0.4192, 0, 0], ["Pt", "2d", "1/3", "2/3", 0.5], ["Cu", "1a", 0, 0, 0], ["In", "3g", 0.7595, 0, 0.5]], "relaxed_in": "r²SCAN", "before_relaxation": {"source": "a calculated one from the Open Quantum Materials Database", "space_group": "P-62m", "cell": {"a": 7.812, "c": 4.087}, "sites": [["La", "3f", 0.418, 0, 0], ["Pt", "2d", "1/3", "2/3", 0.5], ["Cu", "1a", 0, 0, 0], ["In", "3g", 0.7575, 0, 0.5]]}}, "values": {"formation_energy_eV_per_atom": -0.922, "energy_above_hull_meV_per_atom": 0, "cohesive_energy_eV_per_atom": 4.73, "band_gap_eV": 0.0, "states_at_fermi_level_per_eV_per_atom": 0.52, "unenhanced_sommerfeld_coefficient_mJ_per_K2_per_mol_of_atoms": 1.22, "density_g_per_cm3": 9.41, "volume_Å3_per_atom": 23.82, "magnetic_order": "none", "formation_energy_with_spin_orbit_eV_per_atom": -0.91, "band_gap_with_spin_orbit_eV": 0.0, "states_at_fermi_level_with_spin_orbit_per_eV_per_atom": 0.51, "dimensions_of_bonding": 3, "is_polar": false, "nearest_neighbours_Å": {"Cu–In": 2.76, "Pt–In": 3.03, "La–Pt": 3.1}, "neighbours": {"La": "4 Pt at 3.10 Å, 1 Cu at 3.27 Å and 6 In (2 at 3.34 and 4 at 3.49 Å)", "Pt": "3 In at 3.03 Å and 6 La at 3.10 Å", "Cu": "6 In at 2.76 Å and 3 La at 3.27 Å", "In": "2 Cu at 2.76 Å, 2 Pt at 3.03 Å, 2 In at 3.25 Å and 6 La (2 at 3.34 and 4 at 3.49 Å)"}, "lowest_mixture_of_other_formulas": [{"formula": "LaPtIn", "space_group": "P-62m", "share_of_atoms": 0.56, "formation_energy_eV_per_atom": -1.104, "structure_is_from": "the Materials Project"}, {"formula": "La11Pt4In9", "space_group": "Cmmm", "share_of_atoms": 0.213, "formation_energy_eV_per_atom": -0.903, "structure_is_by_analogy": true}, {"formula": "LaCu5In", "space_group": "Pnnm", "share_of_atoms": 0.156, "formation_energy_eV_per_atom": -0.233, "structure_is_from": "the Materials Project"}, {"formula": "La3In5", "space_group": "Cmcm", "share_of_atoms": 0.071, "formation_energy_eV_per_atom": -0.686, "structure_is_by_analogy": true}], "energy_above_that_mixture_meV_per_atom": -27}, "notes_on_the_results": {"notes": ["The relaxed crystal is itself among the listed phases, one from OQMD.", "No lower state came from starting with parallel or opposed spins."]}, "run_times": {"relaxation_and_ground_state": ["The learned potential PET-MAD, first guess at the structure, which DFT may not use (9 atoms): 12 s on 4 vCPUs (AMD EPYC).", "Our DFT code, r²SCAN single point, 10 runs (9 atoms): from 12 s (225 k-points, light settings) to 35 s (225 k-points, spin-polarised, light settings) on 4 vCPUs (AMD EPYC), summing to 3.3 min.", "Our DFT code, r²SCAN single point, 4 runs (18 atoms, spin-polarised, light settings): from 18 s (5×5×5 k-mesh) to 42 s (180 k-points) on 16 vCPUs (AMD EPYC), summing to 2.2 min.", "Our DFT code, r²SCAN relaxation (9 atoms, 225 k-points, 5 steps): 26 s on 4 vCPUs (AMD EPYC).", "Our DFT code, r²SCAN relaxation (9 atoms, 588 k-points, 8 steps): 25 s on 16 vCPUs (AMD EPYC).", "Our DFT code, r²SCAN single point with band energies (9 atoms, 250 k-points, bands at 120 k-points): 13 s on 16 vCPUs (AMD EPYC).", "Our DFT code, r²SCAN single point with density of states (9 atoms, 112 k-points, 896-point k-mesh for the density of states): 23 s on 4 vCPUs (AMD EPYC).", "Our DFT code, r²SCAN+SOC single point with density of states (9 atoms, 112 k-points, 896-point k-mesh for the density of states): 29 s on 16 vCPUs (AMD EPYC).", "Together these used 70 vCPU-minutes."]}}